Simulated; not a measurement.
{"formula": "GeAsSe", "space_group": "C2/m", "property": "point defect", "of": {"defect": "P on Se's site"}, "method": {"name": "HSE06 supercell at one k-point, with the atoms held where r²SCAN+rVV10 left them after a search in PBEsol, and corrected for its size", "program": "VASP 6.6.1, with our DFT code for the band gap and the permittivities, our DFT code for the step to the valence-band top, and pydefect 0.10.1 for the correction", "known_error": "Only two deep acceptors' levels were checked, which were 0.06 and 0.13 eV deeper than measured. Any check of this hybrid's levels against measurement, here or in the notes, used r²SCAN's step from the supercell's highest filled level to the valence-band top. None was repeated with the hybrid's own step, which is used here. That step is calculated in our DFT code, and is taken to be the same in VASP."}, "notes": ["Charges from +1 to −1 were calculated, in a supercell of 48 atoms whose images lie 10.2 Å apart. There, at one mean-value k-point, away from Γ, VASP relaxed seven defect structures with PBEsol, and then, with r²SCAN+rVV10, the best at each charge that the defect held. A relaxation stops, often at its first step in the second functional, once it is predicted to gain under 4 meV more in the first or 8 meV in the second, and that gain is counted. One that runs out of steps may have up to 50 meV left. The size correction (after Kumagai and Oba) uses a static permittivity of 8.3 to 14.9 by axis.", "Only the nearest neighbours are listed, so longer bonds may be left out."], "caution": "The crystal's structure or ground state is in some doubt; see the notes after the results.", "structure": {"cell": {"a": 11.511, "b": 3.84, "c": 6.773, "beta": 93.78}, "sites": [["Ge", "4i", 0.0514, 0, 0.2916], ["As", "4i", 0.4003, 0, 0.9192], ["Se", "4i", 0.1454, 0, 0.6151]], "relaxed_in": "r²SCAN+rVV10", "starting_structure": "a calculated one from the Alexandria database"}, "values": {"host_band_gap_eV": 1.08, "stable_charges": [0, -1], "transition_levels": [{"charges": "0/-1", "above_valence_band_eV": 0.86, "below_conduction_band_eV": 0.22}]}, "ground_state": {"method": "r²SCAN+rVV10", "program": "our DFT code", "energy_above_hull_meV_per_atom": 59, "magnetic_order": "none"}, "notes_on_the_results": {"notes": ["VASP then ran HSE06 on three of the defect's structures and on the perfect cell, with the atoms held. Those are the states that were stable in r²SCAN or might become so, and the hybrid hasn't tested any other charge. The valence-band top is the perfect cell's highest level, moved by HSE06's own step from its k-point to the true top, and the gap of 1.1 eV is HSE06's by our DFT code. The step from the perfect cell's highest filled level to the valence-band top is 0.11 eV, by two HSE06 runs in our DFT code on r²SCAN+rVV10's structures: the perfect supercell at its one k-point, and the crystal's own cell on a k-mesh. Having only one k-point shifts that level, usually downwards through the exact exchange, and counting the step from it cancels that error.", "As the Fermi level rises through the gap, the defect's charge goes from 0 to −1. (0/−1) lies 0.86 eV above the valence-band top and 0.22 eV below the conduction-band bottom. No positive state was found to be stable in the gap (though the crossing (+1/0) lies only 0.10 eV inside the valence band).", "Counting from the valence-band top, the study from r²SCAN+rVV10's energies, in the same gap, has (0/−1) at 0.84 eV.", "At a charge of −1, it has 2 Ge at 2.29 Å, where Se had 2 Ge at 2.38 Å. At a charge of 0, with one unpaired electron and 55% of the atoms' spin on one P, it has 2 Ge at 2.33 Å, where Se had 2 Ge at 2.38 Å.", "The remaining notes are on the crystal's structure and ground state.", "The crystal lies 59 meV per atom above another structure of this formula, a measured one (COD 1524563) in space group Pnna.", "At its size, the gap in r²SCAN+rVV10 is typically 20 to 40% too narrow, by our tests, and can be under half the real one."]}, "run_times": {"this_property": ["Our DFT code, r²SCAN single point, 2 runs (6 atoms): 5 s (60 k-points) and 12 s (288 k-points) on 4 vCPUs (AMD EPYC).", "Our DFT code, r²SCAN single point with band energies (6 atoms, 162 k-points, bands at 235 k-points): 8 s on 16 vCPUs (AMD EPYC).", "Our DFT code, r²SCAN single point with band energies, 3 runs (6 atoms): from 8 s (162 k-points, bands at 15 k-points) to 12 s (162 k-points, bands at 50 k-points) on 4 vCPUs (AMD EPYC), summing to 30 s.", "Our DFT code, HSE06 single point with band energies (6 atoms, 108 k-points, bands at 6 k-points): 99 s on 16 vCPUs (AMD EPYC).", "Our DFT code, r²SCAN DFPT Γ-point phonons, permittivity and Born charges with their ground state (6 atoms, 288 k-points, further k-points of its own for the field's response): 87 s on 16 vCPUs (AMD EPYC).", "pydefect, finite-size charge corrections, 8 runs: 2 to 3 s each on 4 vCPUs (AMD EPYC), summing to 21 s.", "Our DFT code, HSE06 single point of the perfect supercell for the step to the valence-band top (48 atoms, 1 k-point): 24 s on 16 vCPUs (Intel Xeon).", "Our DFT code, HSE06 single point with band edges for the step to the valence-band top (6 atoms, 140 k-points): 25 s on 16 vCPUs (Intel Xeon).", "Its runs, timed or not, include those on the perfect crystal, and the semilocal search for the defect's structures."]}}